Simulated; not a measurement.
{"formula": "Sr8AsP3I4", "space_group": "R-3m", "property": "orbital make-up of the electronic states", "method": {"name": "r²SCAN+rVV10, with Löwdin's projections of the states", "program": "our DFT code", "known_error": "In our tests on 61 crystals, our DFT code and VASP agreed within 0.05 eV on a centre and 1 point on a share nine times in ten, but another choice of orbitals often changes a share by 10 to 60% of itself, and typically moves a centre by 0.1 eV, or by 0.3 for an early metal's d and 0.7 for a metal's p."}, "notes": ["Our DFT code projects the states on free atoms' orbitals, made orthogonal by Löwdin's method, and our own script averages over energy, so counts and shares are approximate.", "A shell's centre is the mean energy of the middle 80% of its filled states, over all its element's atoms, and its marks are the means around their 10% and 90% points. Its count includes its share of the bonds, so a formally empty shell has one too.", "Energies are from the valence-band top, and states are counted down to −17 eV. A shell may have gaps between its marks, so its centre is a mean and needn't be a level. Weight in a distant band can pull a mark far out, and the centre too.", "The shares of the highest filled and the lowest empty state are means over any states that are degenerate with them. Those within 0.3 eV can differ, since a flatter band nearby can outweigh that state.", "The rest of the states lies in shells that aren't named, such as most elements' outer s, or in no orbital, as between the atoms. Most metals' empty p shells aren't projected on, so their neighbours' counts and shares take in part of that weight.", "The empty d shell of Sr is projected on for the shares, and not for the counts.", "The d shell of Sr is wide enough to take in part of the neighbours' states, so its weight in the filled states can be too high.", "These states are calculated without spin–orbit coupling, which would split I 5p.", "The remaining notes are on the crystal's structure and ground state.", "The gap in r²SCAN+rVV10 is typically 20 to 30% too narrow, by our tests."], "values": {"filled_shells": {"As 4s": {"electrons_per_atom": 1.8, "centre_eV": -8.62, "lower_mark_eV": -8.7, "upper_mark_eV": -8.4}, "As 4p": {"electrons_per_atom": 5.0, "centre_eV": -0.48, "lower_mark_eV": -1.1, "upper_mark_eV": -0.1}, "P 3p": {"electrons_per_atom": 5.0, "centre_eV": -0.56, "lower_mark_eV": -1.2, "upper_mark_eV": -0.2}, "I 5p": {"electrons_per_atom": 5.7, "centre_eV": -3.67, "lower_mark_eV": -4.3, "upper_mark_eV": -3.0}}, "shares_within_0.3_eV_of_the_valence_band_top_percent": {"P 3p": 50, "Sr 4d": 25, "As 4p": 22, "I 5p": 1, "the rest": 2}, "shares_within_0.3_eV_of_the_conduction_band_bottom_percent": {"Sr 4d": 93, "P 3p": 1, "I 5p": 1, "the rest": 5}, "shares_of_the_highest_filled_state_percent": {"As 4p": 37, "P 3p": 33, "Sr 4d": 25, "I 5p": 4, "the rest": 1}, "shares_of_the_lowest_empty_state_percent": {"Sr 4d": 95, "the rest": 5}}, "structure": {"cell": {"a": 9.054, "c": 23.289}, "sites": [["Sr", "6c", 0, 0, 0.268], ["Sr", "18h", 0.165, 0.835, 0.601], ["As", "3a", 0, 0, 0], ["P", "9e", 0.5, 0, 0], ["I", "3b", 0, 0, 0.5], ["I", "9d", 0.5, 0, 0.5]], "relaxed_in": "r²SCAN+rVV10", "starting_structure": "a calculated one from the Alexandria database"}, "ground_state": {"method": "r²SCAN+rVV10", "program": "our DFT code", "energy_above_hull_meV_per_atom": 1, "magnetic_order": "none"}, "run_times": {"this_property": ["Our DFT code, r²SCAN+rVV10 single point with density of states, 2 runs (16 atoms, 4×4×4 k-mesh, 8×8×8 k-mesh for the density of states): 26 to 65 s each on 16 vCPUs.", "Of these, the runs added for the analysis of the shells (methods run: r²SCAN+rVV10) used 6.9 vCPU-minutes.", "Of these, the runs added for the analysis of the band edges (methods run: r²SCAN+rVV10) used 17 vCPU-minutes.", "A calculation may also rest on runs that weren't added for it."]}}